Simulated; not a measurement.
{"formula": "Mg2Ni2Ga3", "space_group": "C2/m", "property": "optical response and colour of a metal", "method": {"name": "r²SCAN", "program": "dft", "known_error": "In our tests on 21 metals, its reflectance near 633 nm missed the measured one by 4 percentage points in the median, but by 19 to 28 in copper, TiN and AuAl₂, and in an earlier test by 38 in VN."}, "notes": ["The spectrum is that of independent particles, without local fields or spin–orbit coupling. The free electrons' damping isn't calculated, but taken as 0.1 eV. The transitions between bands are smeared by 0.1 eV, and their lifetimes, which would smooth peaks and dips, are left out.", "A reflectance is a flat surface's at normal incidence, and the colour is that of its mirror reflection in daylight. They and ε are means over polarisations. The film is free-standing and has that mean ε, and the sunlight is AM1.5G. The sphere is far smaller than the wavelength, and a value for a range is a mean over photon energy. The dip is the lowest clear local minimum from 390 to 750 nm, and its place is only rough.", "The lowest plasmon is taken as the first energy at which ε₁ rises through zero with an ε₂ under 2, or under 5 if that zero is sharp. The strongest peak of energy loss can lie far higher. Over 8 eV ε₁ often grazes zero, so the plasmon can be many eV wide, and another zero could have counted. Its energy hasn't been tested against measurement."], "structure": {"cell": {"a": 9.199, "b": 3.896, "c": 6.488, "beta": 113.66}, "sites": [["Mg", "4i", 0.3474, 0, 0.2095], ["Ni", "4i", 0.374, 0, 0.8012], ["Ga", "2a", 0, 0, 0], ["Ga", "4i", 0.1377, 0, 0.4529]], "relaxed_in": "r²SCAN", "starting_structure": "a calculated one from the Open Quantum Materials Database"}, "values": {"unscreened_plasma_energy_of_free_electrons_eV": 5.39, "least_unscreened_plasma_energy_over_polarisations_eV": 4.18, "polarisation_of_plasmon_and_onset": "in the direction in which the crystal conducts best", "lowest_plasmon_eV": 14.78, "interband_onset_eV": null, "reflectance_percent": {"450 nm": 51, "550 nm": 57, "633 nm": 56, "650 nm": 56}, "permittivity_at_633_nm": {"ε1": -1.3, "ε2": 21}, "dip_in_reflectance": {"wavelength_nm": 480, "reflectance_percent": 50}, "interband_ε2": {"0.5 eV": 55, "0.75 eV": 32, "1 eV": 24, "1.25 eV": 22, "1.5 eV": 23, "2 eV": 21, "3 eV": 17, "5 eV": 7.4}, "plasmonic_quality_−ε1/ε2_at_633_nm": 0.06, "colour_CIELAB": {"L*": 79, "a*": 0, "b*": 5, "C*": 5}, "sunlight_absorbed_by_an_opaque_piece_percent": 39, "daylight_through_a_10_nm_film_percent": 24, "width_of_hyperbolic_range_eV": 0.0, "absorption_of_a_small_sphere_in_water_um2_per_um3": {"400 to 700 nm": 15, "700 to 1350 nm": 5.6}, "mean_interband_ε2_from_800_to_2500_nm": 29}, "ground_state": {"method": "r²SCAN", "program": "dft", "energy_above_hull_meV_per_atom": 0, "magnetic_order": "none"}, "notes_on_the_results": {"notes": ["The free electrons' plasma energy is 5.39 eV (6.5 along b, 5.3 nearly perpendicular to the ab plane and 4.2 at 6° from a). The plasmon is given for light polarised in the direction in which the crystal conducts best. With the transitions between bands, the lowest plasmon lies at 14.78 eV, where that polarisation's ε₁ rises through zero and ε₂, with the free electrons' part, is 0.46.", "For light polarised in the direction in which the crystal conducts best, the ε₂ of the transitions between bands is already over 1 at 0.3 eV, the lowest energy that is looked at, so no onset is given. A clear window, in which it stays under 1 just above the plasmon, is looked for only where the plasmon lies under 5 eV.", "At 633 nm, by axis, ε is −4.6 + 19i along b, −0.85 + 23i at 8° from a and 1.7 + 22i nearly perpendicular to the ab plane. Depending on the polarisation, the reflectance runs from 53 to 58%, a contrast of 5 points.", "The absorption of a small sphere of it in water has no strong, clear peak between 0.5 and 5 eV, but rises to 68 μm² per μm³ by 5 eV. The sphere's plasmon needs ε₁ near −3.5 and a small ε₂.", "From 1.10 eV to 2.06 eV, ε₁ is negative for one polarisation and positive for another, and that is the widest of several such stretches. But to count as hyperbolic it has to be larger in size than ε₂ in both, and no such range is 0.05 eV wide. Within that stretch it comes nearest at 1.36 eV, where ε is −16 + 20i along b and 5.8 + 26i at 54° from a."]}, "run_times": {"this_property": ["r²SCAN single point with independent-particle optics (7 atoms, 525 k-points, 92 bands, k·p interpolation between the k-points): 94 s on 4 vCPUs (AMD EPYC)."]}}